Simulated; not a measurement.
{"formula": "Rb2KGaSb2", "space_group": "Ibam", "property": "band gap", "method": {"name": "HSE06, without phonons or spin–orbit coupling, but for the values that name the coupling", "program": "dft", "known_error": "In our tests on 150 semiconductors to which it gave 1 to 4 eV, HSE06 missed the measured gap by 0.3 eV on average, and was up to about 1 eV too narrow in ionic ones."}, "notes": ["HSE06's band edges were sought on its k-mesh, at points where the ground state's bands lie at or near their edges, and where its own levels pointed to a narrower gap. So a place that symmetry doesn't fix is usually taken from those bands, and is only rough.", "The change that spin–orbit coupling makes to the gap is from HSE06 made self-consistent with it.", "In our tests on 16 gaps under 4 eV, HSE06 with the coupling was 0.2 eV narrower than measured on average, and it can be 1 eV narrower in an ionic crystal.", "Coordinates of k are in the reciprocal axes of the conventional cell."], "structure": {"cell": {"a": 8.161, "b": 15.448, "c": 7.308}, "sites": [["Rb", "8j", 0.2238, 0.3294, 0], ["K", "4a", 0, 0, 0.25], ["Ga", "4b", 0.5, 0, 0.25], ["Sb", "8j", 0.1847, 0.5912, 0]], "relaxed_in": "r²SCAN+rVV10", "starting_structure": "a calculated one from the Open Quantum Materials Database"}, "values": {"band_gap_eV": 1.33, "gap_type": "indirect", "valence_top_at": "near k = (0, 0, 0.21)", "conduction_bottom_at": "Γ", "least_direct_gap_eV": 1.39, "least_direct_gap_at": "Γ", "band_gap_with_spin_orbit_eV": 1.21, "gap_type_with_spin_orbit": "direct, or nearly so", "least_direct_gap_with_spin_orbit_eV": 1.21}, "ground_state": {"method": "r²SCAN+rVV10", "program": "dft", "energy_above_hull_meV_per_atom": 10, "band_gap_eV": 1.03, "band_gap_with_spin_orbit_eV": 0.93, "magnetic_order": "none"}, "notes_on_the_results": {"notes": ["At their nearest, the two edges' k-points lie 0.18 Å⁻¹ apart."]}, "run_times": {"this_property": ["HSE06 single point with band energies, 2 runs (12 atoms): 16 s (12 k-points, bands at 2 k-points) and 53 s (32 k-points, bands at 7 k-points) on 16 vCPUs (Intel Xeon).", "HSE06+SOC single point with band energies (12 atoms, 12 k-points, bands at 2 k-points): 2.8 min on 32 vCPUs (Intel Xeon).", "Together these used 1.8 vCPU-hours."]}}